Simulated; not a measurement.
{"formula": "SrCa2Ti2O7", "space_group": "P4_2/mnm", "property": "Bader charges", "method": {"name": "r²SCAN, with Bader's analysis of the density", "program": "our DFT code", "known_error": "In our tests on over 100 crystals, our DFT code's and VASP's mean charges of an element differed by 0.01 e in the median, and by about 0.3 e at most, in perchlorates, where our DFT code's match a calculation with all the electrons."}, "notes": ["A Bader charge is not an oxidation state: in a salt it's usually smaller, and in an alloy it also counts how the atoms share the space.", "Our own script averages the atoms' charges, and gives any maximum of the density on a bond between two like atoms of a non-metal or metalloid to those atoms.", "The remaining notes are on the crystal's structure and ground state.", "The gap in r²SCAN is typically 20 to 30% too narrow, by our tests."], "structure": {"cell": {"a": 5.501, "c": 19.355}, "sites": [["Sr", "4f", 0.2479, 0.2479, 0], ["Ca", "8j", 0.2311, 0.2311, 0.1859], ["Ti", "8j", 0.2483, 0.2483, 0.397], ["O", "4e", 0, 0, 0.0885], ["O", "4e", 0, 0, 0.3835], ["O", "4g", 0.2809, 0.7191, 0], ["O", "8h", 0, 0.5, 0.1018], ["O", "8j", 0.2935, 0.2935, 0.2998]], "relaxed_in": "r²SCAN", "starting_structure": "a calculated one from the Open Quantum Materials Database"}, "values": {"mean_charges_e": {"Sr": 1.62, "Ca": 1.59, "Ti": 2.33, "O": -1.35}, "mean_basin_volumes_Å3": {"Sr": 15.3, "Ca": 11.9, "Ti": 6.7, "O": 13.4}}, "ground_state": {"method": "r²SCAN", "program": "our DFT code", "energy_above_hull_meV_per_atom": 10, "magnetic_order": "none"}, "run_times": {"this_property": ["Our DFT code, r²SCAN single point with Bader charges (48 atoms, 64 k-points): 15 s on 16 vCPUs (AMD EPYC)."]}}